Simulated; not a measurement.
{"formula": "AgAl3(BO3)4", "space_group": "R32", "property": "Bader charges", "method": {"name": "r²SCAN, with Bader's analysis of the density", "program": "our DFT code", "known_error": "In our tests on over 100 crystals, our DFT code's and VASP's mean charges of an element differed by 0.01 e in the median, and by about 0.3 e at most, in perchlorates, where our DFT code's match a calculation with all the electrons."}, "notes": ["Sites are numbered by element in the order of the structure's list, and are given only where an element's atoms differ by 0.05 e or more.", "A Bader charge is not an oxidation state: in a salt it's usually smaller, and in an alloy it also counts how the atoms share the space.", "Our own script averages the atoms' charges, and gives any maximum of the density on a bond between two like atoms of a non-metal or metalloid to those atoms.", "Electrons between the atoms, as in an electride, count as an atom's unless the density has a maximum there.", "The remaining notes are on the crystal's structure and ground state.", "Without a U, r²SCAN can turn an insulating oxide or halide with moments into a metal.", "r²SCAN can give a metal moments that are too large, or that the real one lacks, and can choose the wrong order."], "values": {"mean_charges_e": {"Ag": 1.13, "Al": 2.61, "B": 2.44, "O": -1.56}, "charges_of_unlike_sites_e": {"O1": -1.66, "O2": -1.65, "O3": -1.46}, "mean_basin_volumes_Å3": {"Ag": 14.5, "Al": 3.2, "B": 1.4, "O": 12.4}}, "structure": {"cell": {"a": 9.288, "c": 7.173}, "sites": [["Ag", "3a", 0, 0, 0], ["Al", "9d", 0.5588, 0, 0], ["B", "3b", 0, 0, 0.5], ["B", "9e", 0.445, 0, 0.5], ["O", "9e", 0.5918, 0, 0.5], ["O", "9e", 0.8517, 0, 0.5], ["O", "18f", 0.0352, 0.2222, 0.1865]], "relaxed_in": "r²SCAN", "starting_structure": "a calculated one from the Alexandria database"}, "ground_state": {"method": "r²SCAN", "program": "our DFT code", "energy_above_hull_meV_per_atom": 59, "magnetic_order": "ferromagnetic"}, "run_times": {"this_property": ["Our DFT code, r²SCAN single point with Bader charges (20 atoms, 504 k-points, spin-polarised): 80 s on 16 vCPUs (AMD EPYC)."]}}